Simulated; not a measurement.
{"film": "amorphous InGaZnO₄ of low density (5.24 g/cm³)", "defect": "one added H", "method": "Plane-wave PAW DFT in VASP 6.6.1, with the potentials In_d, Ga_d_GW, Zn, O and H, at 450 eV, in a periodic amorphous cell of about 72 metal atoms, made self-consistent at the one k-point (¼, ¼, ¼). Each run begins with a rough one in PBEsol, which in a charged cell gives a BRMIX warning, as it starts from neutral atoms. Every run is a single point at a structure that r²SCAN relaxed in our DFT code, in a cell that a learned potential had quenched. A defect's structure is a minimum from a search about one site. It needn't be the lowest there, nor its charge the stable one. The cell has one defect for about 100 O, and a uniform background cancels any charge. Its O are matched to the perfect film's by the least movement, which also names any vacant site, and a distance from the defect is from the nearest of that site and its H. The O K edge is the absorption of X-rays by one O's 1s electron, in the dipole approximation, as the mean of three polarisations. The cell is made self-consistent, without spin, with a whole 1s electron or half of one taken from that O and from the cell, in the meta-GGA r²SCAN or LAK. With that density held, the empty levels are found at four special k-points. A line's energy is its level, plus the cost in total energy of the whole hole in the same functional, plus one constant for each method, which puts crystalline ZnO's highest peak at 537.6 eV, the median of seven published spectra, which span 1.1 eV. Lines are Gaussians, 1 eV wide at half height, and there are no vibrations or excitations of a second electron. Everything is for 528 to 548 eV. The edge is where the cross-section first reaches 0.25 Mb, the mean energy is weighted by it, and a peak is a maximum that stands out by 3% of the highest. An initial-state shift is the depth of r²SCAN's 1s level with no hole, less the mean in the perfect cell. For that, the levels of the half of the atoms that lie furthest from the defect are aligned with the perfect cell's. The O is the hydroxyl's, or at a vacancy the one within 4 Å whose level the vacancy changes most, up or down. It's compared with the O at the same site of the perfect film. A film's spectrum would be the mean over all its O. The initial-state shifts aren't corrected for the charged defect's periodic images or background. In, Ga and Zn count as bonded to O within 2.65, 2.35 and 2.5 Å, and to H within 2.45, 2.2 and 2.25, and H to O within 1.3.", "film's_making": "The film is modelled by 8 cubic, periodic and stoichiometric cells of 168 atoms, with no surface and no hydrogen of their own. A learned potential cooled each from a melt, at 10 K/ps from 1,900 to 700 K, in a swollen box that it then released, which left it less dense, with wider voids. r²SCAN relaxed the cells to zero pressure, though a cube keeps a shear stress of about 1 GPa, and aged them: it put a vacancy (neutral, and +2) or a proton at each O, or a hydride beside each metal atom, relaxed, undid that and relaxed again, and kept any form that was over 0.04 eV lower with no O–O or metal–metal bond. A wider search can still find lower ones. A sputtered or ALD film isn't made so, and its structure may differ.", "known_errors": "At three sites in r²SCAN with a whole hole, a 3×3×3 mesh in place of the four k-points changed the cross-section by 1% on average, and moved the edge and peaks by at most 0.1 eV, though a faint peak can come or go. No larger cell was tried, and no second code has repeated a spectrum.", "lab_check": "Six measured peaks of crystalline β-Ga₂O₃, In₂O₃ and Mg(OH)₂ were compared with our nearest ones. On the scale that we had fixed beforehand, from the highest peaks of ZnO and MgO, r²SCAN's with a whole hole were 1.0 eV off on average, or 30% of the peaks' spacing, which misses our bar of 15%. That matched different peaks of MgO, so after seeing the spectra we set the scale here on ZnO alone. On it the miss is 0.5 eV (15%) with a whole hole in either functional, which is no fresh test. Half a hole does as well on the oxides, but gives no separate first peak in the hydroxide. The heights weren't checked, and we found no measured spectrum of a film like these or of a defect.", "series": "O K edges: added H atoms in amorphous InGaZnO₄ of low density (5.24 g/cm³)", "cell": {"name": "cell 5, site 151", "atoms_with_no_defect": "In24 Ga24 Zn24 O96", "side_Å": 13.19, "film's_density_g/cm³": 5.24}, "charge": "+1", "hydrogen_is": "a hydroxyl", "atoms_within_4_Å_of_the_defect_or_described_below,_by_their_numbers_in_this_cell,_xyz_in_Å": "H 168: 0.00 0.00 0.00; O 158: 0.13 0.97 0.01; O 96: -0.59 -1.70 1.21; Zn 65: -1.49 1.57 1.22; Zn 51: 0.03 -0.43 2.48; O 151: 0.50 -1.83 -1.87; In 12: 2.35 1.48 -0.05; In 10: -0.20 1.63 -2.24; O 131: 2.70 -0.83 0.15; O 81: -2.77 0.28 0.56; Ga 42: 1.67 -2.28 -0.58; O 76: -1.66 0.16 -2.41; Ga 25: -1.13 -1.55 -2.69; O 143: -0.53 1.36 2.98; In 23: -2.64 -1.95 0.81; O 103: 1.72 2.22 -1.91; O 118: -1.79 2.84 -1.42; O 152: 2.29 2.10 1.94; O 84: 1.77 -0.63 3.15; O 108: 1.72 -3.33 0.92; In 18: -3.32 1.18 -1.66; O 94: 0.84 0.30 -3.79", "about_this_form": ["A wider search in r²SCAN has since found a lower form at this site and charge.", "The film doesn't go back once this defect is undone, so its changes include a lasting rearrangement."], "O": "atom 158", "is": "a hydroxyl's O", "neighbours_(and_how_many_O_each_metal_has)": "Zn at 2.11 Å (4 O), In at 2.28 Å (6 O), In at 2.37 Å (6 O); H at 0.975 Å", "from_the_defect_Å": 0.97, "in_the_perfect_film": "Zn at 2.03 Å (4 O), Ga at 2.13 Å (5 O), In at 2.23 Å (6 O), In at 2.29 Å (6 O)", "moved_from_there_Å": 0.32, "initial-state_shift_in_r²SCAN_eV": 0.86, "of_which_the_change_from_the_perfect_film_eV": 0.85, "absorption_in_the_perfect_film": {"cross-section_in_Mb_at_every_0.5_eV_from_528_eV": {"r²SCAN, whole hole": "0.00 0.00 0.00 0.00 0.00 0.02 0.08 0.22 0.41 0.62 0.86 1.06 1.15 1.06 0.86 0.64 0.53 0.57 0.73 0.84 0.83 0.78 0.75 0.69 0.60 0.52 0.43 0.36 0.32 0.25 0.22 0.20 0.21 0.25 0.28 0.30 0.32 0.33 0.34 0.37 0.37", "r²SCAN, half a hole": "0.00 0.00 0.00 0.00 0.02 0.07 0.16 0.28 0.42 0.59 0.77 1.03 1.20 1.18 0.98 0.73 0.65 0.77 0.93 1.03 0.99 0.93 0.97 0.94 0.86 0.73 0.59 0.49 0.39 0.32 0.26 0.25 0.27 0.29 0.32 0.33 0.35 0.37 0.41 0.40 0.39", "LAK, whole hole": "0.00 0.00 0.00 0.00 0.01 0.03 0.09 0.23 0.41 0.61 0.84 1.04 1.13 1.05 0.86 0.64 0.52 0.57 0.71 0.79 0.79 0.75 0.70 0.63 0.57 0.51 0.43 0.37 0.31 0.26 0.22 0.21 0.21 0.24 0.27 0.29 0.31 0.33 0.35 0.37 0.36"}, "peaks_in_eV_(and_Mb)": {"r²SCAN, whole hole": "534.0 (1.15), 537.6 (0.85)", "r²SCAN, half a hole": "534.2 (1.22), 537.6 (1.03), 539.1 (0.97)", "LAK, whole hole": "534.0 (1.13), 537.6 (0.80)"}, "edge_eV": {"r²SCAN, whole hole": 531.59, "r²SCAN, half a hole": 531.37, "LAK, whole hole": 531.56}, "mean_energy_eV": {"r²SCAN, whole hole": 538.01, "r²SCAN, half a hole": 538.18, "LAK, whole hole": 538.0}}, "absorption_with_the_defect": {"cross-section_in_Mb_at_every_0.5_eV_from_528_eV": {"r²SCAN, whole hole": "0.00 0.00 0.00 0.00 0.00 0.00 0.00 0.00 0.01 0.05 0.14 0.30 0.50 0.77 1.03 1.15 1.22 1.33 1.30 1.02 0.85 0.92 0.98 0.90 0.75 0.64 0.54 0.46 0.41 0.36 0.32 0.30 0.28 0.25 0.23 0.21 0.25 0.32 0.39 0.43 0.42", "r²SCAN, half a hole": "0.00 0.00 0.00 0.00 0.00 0.00 0.00 0.01 0.03 0.08 0.17 0.27 0.40 0.54 0.62 0.73 0.88 1.03 1.07 0.99 1.07 1.32 1.45 1.33 1.16 0.99 0.84 0.71 0.62 0.53 0.44 0.39 0.36 0.31 0.26 0.26 0.30 0.37 0.44 0.47 0.46", "LAK, whole hole": "0.00 0.00 0.00 0.00 0.00 0.00 0.00 0.00 0.01 0.05 0.13 0.28 0.49 0.78 1.08 1.23 1.27 1.32 1.28 1.03 0.81 0.81 0.87 0.84 0.73 0.64 0.54 0.46 0.41 0.37 0.33 0.31 0.28 0.25 0.23 0.22 0.24 0.29 0.37 0.41 0.42"}, "peaks_in_eV_(and_Mb)": {"r²SCAN, whole hole": "536.7 (1.35), 539.0 (0.98)", "r²SCAN, half a hole": "536.8 (1.08), 538.9 (1.45)", "LAK, whole hole": "536.6 (1.33), 539.1 (0.88)"}, "edge_eV": {"r²SCAN, whole hole": 533.36, "r²SCAN, half a hole": 533.4, "LAK, whole hole": 533.42}, "mean_energy_eV": {"r²SCAN, whole hole": 538.92, "r²SCAN, half a hole": 539.58, "LAK, whole hole": 538.89}}, "change_from_the_perfect_film_eV": {"edge": {"r²SCAN, whole hole": 1.77, "r²SCAN, half a hole": 2.03, "LAK, whole hole": 1.85}, "mean energy": {"r²SCAN, whole hole": 0.91, "r²SCAN, half a hole": 1.4, "LAK, whole hole": 0.89}}, "run_times": ["r²SCAN ground state, with core levels and field gradients, in VASP, 2 runs (168 to 169 atoms): 524 to 764 s each on 16 vCPUs (Intel Xeon).", "r²SCAN single point with a core hole, and its absorption at that density, in VASP, 2 runs (168 to 169 atoms): 2,268 to 2,771 s each on 16 vCPUs (AMD EPYC).", "r²SCAN single point with half a core hole, and its absorption at that density, in VASP, 2 runs (168 to 169 atoms): 1,794 to 2,003 s each on 16 vCPUs (Intel Xeon).", "LAK single point with a core hole, and its absorption at that density, in VASP, 2 runs (168 to 169 atoms): 2,123 to 2,600 s each on 16 vCPUs (Intel Xeon).", "LAK ground state, with core levels and field gradients, in VASP, 2 runs (168 to 169 atoms): 544 to 965 s each on 16 vCPUs (AMD EPYC, Intel Xeon)."]}